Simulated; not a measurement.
{"formula": "WMo3Se4S4", "space_group": "P3m1", "property": "refractive index and optical absorption", "method": {"name": "r²SCAN+rVV10 by independent particles, moved to HSE06's gap, without excitons, local fields, phonons or spin–orbit coupling", "program": "dft", "known_error": "In our tests on 54 crystals with direct gaps over 1.2 eV, it missed the refractive index measured below the gap by 3% on average, while Abbe numbers were about a quarter too high, and absorption near the edge was often only half the measured."}, "notes": ["Local fields would lower the index and the absorption most for light polarised perpendicular to its layers. In our tests on four layered semiconductors, that index less the one within the layers was 0.2 to 0.6 too high, so a large birefringence may be half the real one, and a small one many times too small or of the wrong sign. If p, d or f levels of W form a band edge, spin–orbit coupling mixes them, which can brighten a weak or forbidden transition, though not one that parity forbids, and can shrink the spread between polarisations.", "The remaining notes are on the crystal's structure and ground state.", "With spin–orbit coupling a gap in r²SCAN+rVV10 is usually too narrow, so it needn't be nearer the real one than the gap without."], "caution": "Some of these results are doubtful; see the notes after them.", "values": {"refractive_index_at_long_wavelengths": 3.55, "electronic_permittivity": 12.6, "refractive_index_at_589_nm": 4.42, "refractive_index_at_589_nm_by_polarisation": {"across c": 4.87, "along c": 3.35}, "birefringence_at_long_wavelengths": 0.776, "birefringence_at_589_nm": 1.523, "abbe_number": null, "onset_of_direct_absorption_at_1_per_μm_eV": 1.79, "onset_above_band_gap_eV": 0.89, "onset_of_direct_absorption_at_10_per_μm_eV": 2.08, "direct_absorption_at_589_nm_per_μm": 11, "efficiency_of_an_ideal_solar_cell_0.5_μm_thick_by_direct_absorption_percent": 11.5}, "structure": {"cell": {"a": 3.236, "c": 25.564}, "sites": [["W", "1a", 0, 0, 0], ["Mo", "1a", 0, 0, 0.4912], ["Mo", "1b", "1/3", "2/3", 0.25], ["Mo", "1b", "1/3", "2/3", 0.7409], ["Se", "1a", 0, 0, 0.6751], ["Se", "1a", 0, 0, 0.8067], ["Se", "1b", "1/3", "2/3", 0.0661], ["Se", "1b", "1/3", "2/3", 0.9339], ["S", "1a", 0, 0, 0.1899], ["S", "1a", 0, 0, 0.31], ["S", "1b", "1/3", "2/3", 0.4311], ["S", "1b", "1/3", "2/3", 0.5513]], "relaxed_in": "r²SCAN+rVV10", "starting_structure": "a calculated one from the Alexandria database"}, "ground_state": {"method": "r²SCAN+rVV10", "program": "dft", "energy_above_hull_meV_per_atom": 29, "magnetic_order": "none"}, "notes_on_the_results": {"notes": ["Every transition is moved up by 0.23 eV, which makes the least direct gap 0.90 eV, as in HSE06. That is also its band gap.", "The transition across r²SCAN+rVV10's least direct gap, at K, is forbidden or nearly so: its Kane energy 2|p|²/m is under 0.01 eV. The first transition at that point whose mean Kane energy is 1 eV or more lies 0.91 eV higher.", "Direct absorption that is under 1 per μm, but can still matter in a thick piece, begins at the least direct gap of 0.90 eV.", "Some polarisation reaches 1 per μm at 1.78 eV, and at 2.29 eV all of them do, a spread of 0.51 eV. By axis, it is first reached at 1.78 eV across c and 2.29 eV along c.", "Up to 8 eV, the mean ε₂, smoothed by 0.1 eV, has peaks of 18 at 3.1 eV and 14 at 4.9 eV.", "Light of 589 nm lies above the direct gap, so the index there is the real part of a complex one, which we haven't tested and which can change fast with the wavelength. The mean index rises by 0.3277 from 656 to 486 nm, for an Abbe number of 10.4, which doesn't count, since the crystal absorbs at or near those wavelengths.", "Sunlight (AM1.5G) offers 52.1 mA/cm² above the band gap of 0.90 eV, of which a film 500 nm thick on a mirror, with no reflection at its front, absorbs 21.2. With only the radiative loss of a perfect absorber with that gap, a film's efficiency would be 11.5%.", "Spin–orbit coupling, which is left out, narrows the least direct gap by 0.29 eV, and may move the onsets by as much. A solar cell's efficiency could be far from this one.", "The onsets share the error of HSE06's gap. In our tests on 27 semiconductors to which it gave under 1 eV, HSE06 missed the measured gap by 0.2 eV on average.", "The remaining notes are on the crystal's structure and ground state.", "The crystal's relaxation moved far from the starting structure.", "Another structure of this formula, one from the Materials Project in space group P3m1 too but with its atoms arranged differently, lies 15 meV per atom below the crystal.", "At its size, the gap in r²SCAN+rVV10 is typically 20 to 40% too narrow, by our tests, and can be under half the real one."]}, "run_times": {"this_property": ["HSE06 single point with band energies (12 atoms, 144 k-points, bands at 3 k-points): 69 s on 16 vCPUs (AMD EPYC).", "HSE06 single point (12 atoms, 144 k-points): 62 s on 16 vCPUs (Intel Xeon).", "r²SCAN+rVV10 single point with independent-particle optics (12 atoms, 144 k-points, 138 bands, k·p interpolation between the k-points): 66 s on 4 vCPUs (AMD EPYC).", "r²SCAN+rVV10 single point with independent-particle optics (12 atoms, 144 k-points, 1 k-point for the optics, 38 empty bands): 54 s on 4 vCPUs (AMD EPYC).", "Together these used 43 vCPU-minutes."]}}